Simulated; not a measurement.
{"material": "amorphous SiO₂/largely crystalline HfO₂ with an oxide layer of 50% Ga and 50% Mo", "family": "dipole layers between amorphous silica and largely crystalline hafnia", "design": {"dopant": "Ga", "codopant": "Mo", "share": 50}, "added_cations_1e14_per_cm2": {"Ga": 3.63, "Mo": 3.63}, "method": "Learned potentials made this structure. NEP89 quenched the two films, and PET-MAD relaxed them, and then, with every mass set to 25 u, melted the middle of the stack at 5000 K, held it at 3200 K for 4.5 ps, cooled it to 1400 K in 9 ps and then to 100 K, and relaxed it. r²SCAN at 500 eV (PAW, Γ point, dipole correction) then relaxed it for up to 12 steps, towards 0.12 eV/Å. Atoms tagged 0 stayed where the potentials put them, and those tagged 2 moved as one body. The undoped stacks' and crystalline oxides' values were calculated beforehand in the DFT code, with the same PAW files. A threshold shift is the vacuum step of a blank, which is the same stack with a layer of HfO₂, less this stack's.", "check_against_measurements": "This method missed its check: for six elements, differences between mean shifts were 0.32 V off, where 0.25 was allowed and predicting no change gives 0.44. That supports a large change's direction, and not its size. The other quantities are unchecked. No measured shift was compared for Ga. No measured shift was compared for Mo.", "limits": "There is no silicon channel, gate metal or fixed charge, and the layer was put at the interface by hand. The potentials have no explicit long-range electrostatics. PET-MAD's energies favour large dipoles more than r²SCAN's do, so it probably exaggerates differences between layers. The slab's free faces can set its gap. The melt's height is fixed by an assumed volume for each oxide, which the added thickness mostly repeats.", "note": "This is one small glass. Its step scatters from glass to glass by 0.6 to 1.2 V, depending on the layer, so only the mean of many is a prediction. A state's shares are as the DFT code divides it among the atoms, and another division would give other shares.", "zero_of_the_shifts": "The blank only adds HfO₂ to HfO₂, which should shift nothing, yet its vacuum step lies 0.26 ± 0.05 V from that of the stack with no layer, for an unknown cause. So the zero of these shifts is unsure by about that much, and those from the blank were mostly more negative than the measured ones.", "threshold_shift_of_all_cells_V": {"mean": -0.004, "standard_error": 0.075, "cells": 128, "mean_from_the_stack_with_no_layer": 0.261}, "r2SCAN": {"vacuum_step_hafnia_less_silica_eV": -1.283, "slab_gap_eV": 3.129, "highest_filled_state_shares": {"O": 0.95, "Si": 0.0, "Hf": 0.05, "Mo": 0.0, "Ga": 0.0}, "lowest_empty_state_shares": {"O": 0.4, "Si": 0.01, "Hf": 0.04, "Mo": 0.54, "Ga": 0.02}, "threshold_shift_V": -0.069, "largest_force_left_eV_per_angstrom": 0.053, "dopants": {"Ga": {"effective_coordination_number": 4.11, "oxygen_bond_angstrom": 1.864, "share_of_its_oxygens_on_Si": 0.06, "share_of_its_oxygens_on_Hf": 0.75}, "Mo": {"effective_coordination_number": 3.94, "oxygen_bond_angstrom": 1.771, "share_of_its_oxygens_on_Si": 0.06, "share_of_its_oxygens_on_Hf": 0.44}}, "Si_O_Si_bridges": 47, "oxygens_on_one_Si": 2, "O_O_bonds": 0}, "structure_from_the_learned_potentials": {"cell_angstrom": [10.5, 10.5, 30.0], "elements": "O O O O Si O O Si O Si O Si O O O O O Si Si O O Si Si Si O Si O O O Si O O O Si Si O O O Si O Si O O Si O Si O O Si O O O O O Si O O O O O O Si O Si Si O O O Si O O Si O O Hf O O O O O Hf O Hf Hf O O O Hf Hf O Hf Hf O O Hf Hf O O O O O O O O O Hf O O Hf Hf O O O O O O O Hf O O O Hf Hf Hf O Hf Hf O O O Hf O O O Hf O O O Hf O Hf O Hf O O O Mo O O Ga O Mo O Ga Ga O O Ga O O O O O O O Mo O O Mo O", "tags": "11101010110011101010101001111111010100000111000000000001100111001111000111221212221211212222211111112212122121221211212111211122221221122111212211111111111111111111111111", "positions_angstrom": [[2.451, 5.936, 11.646], [7.84, 8.453, 9.747], [9.762, 2.6, 12.314], [5.884, 2.443, 5.722], [0.612, 2.0, 11.65], [0.564, 1.267, 5.637], [7.062, 2.126, 12.268], [8.22, 1.629, 8.522], [8.659, 6.059, 9.744], [3.659, 5.42, 10.686], [4.979, 0.571, 7.488], [3.121, 4.092, 7.905], [7.544, 0.597, 17.011], [0.714, 9.613, 9.92], [4.464, 3.351, 15.312], [8.508, 2.124, 5.483], [9.427, 9.291, 11.786], [9.2, 8.319, 6.1], [1.504, 8.396, 9.2], [8.0, 7.351, 5.494], [5.704, 0.993, 10.064], [5.835, 0.018, 8.741], [7.997, 8.749, 11.326], [1.862, 1.843, 9.0], [3.276, 1.653, 5.854], [4.38, 7.826, 9.269], [8.24, 1.695, 10.143], [3.118, 5.006, 9.224], [10.241, 6.026, 11.926], [1.096, 6.778, 11.442], [8.049, 4.591, 11.875], [0.904, 7.029, 9.844], [7.012, 6.582, 7.771], [8.697, 5.982, 11.379], [3.934, 6.487, 6.392], [3.027, 8.574, 9.712], [9.583, 1.3, 7.719], [5.411, 6.386, 5.698], [4.66, 1.943, 6.672], [0.157, 7.94, 5.45], [6.974, 6.236, 6.169], [0.865, 0.475, 12.189], [3.137, 1.909, 10.032], [8.274, 3.16, 12.59], [1.915, 0.639, 7.908], [9.534, 1.0, 6.116], [1.792, 3.168, 8.037], [2.84, 7.321, 5.533], [8.152, 7.243, 8.731], [7.395, 0.229, 8.334], [2.162, 9.77, 5.647], [4.149, 7.168, 7.834], [7.429, 4.682, 5.851], [3.195, 5.057, 6.617], [1.643, 8.293, 6.03], [4.236, 1.724, 12.552], [4.707, 6.659, 10.38], [9.048, 9.944, 5.849], [7.467, 2.858, 7.764], [7.847, 7.257, 11.993], [4.213, 4.048, 11.34], [6.989, 1.059, 11.06], [4.41, 3.12, 7.761], [1.981, 0.748, 6.263], [3.416, 2.614, 11.508], [0.573, 1.934, 10.014], [5.465, 8.999, 9.09], [1.892, 2.9, 12.079], [7.337, 3.072, 6.156], [9.196, 7.953, 7.703], [1.437, 8.235, 7.627], [0.478, 9.557, 11.537], [4.653, 4.052, 18.293], [2.23, 8.694, 18.963], [2.209, 0.556, 24.122], [0.457, 6.955, 24.546], [5.919, 6.437, 19.111], [2.213, 9.803, 22.537], [7.452, 8.73, 20.81], [5.71, 9.81, 22.534], [9.208, 0.557, 24.12], [5.71, 7.283, 22.735], [9.389, 10.282, 20.358], [5.709, 0.56, 24.118], [9.693, 9.141, 18.71], [0.28, 3.441, 20.948], [5.709, 2.033, 22.728], [9.241, 4.912, 20.407], [7.46, 8.397, 23.018], [7.46, 4.515, 24.491], [5.709, 5.81, 24.123], [0.461, 3.142, 23.02], [3.961, 4.514, 24.494], [0.507, 5.962, 20.789], [7.52, 1.96, 18.703], [9.752, 8.689, 16.819], [5.341, 8.98, 18.819], [3.972, 5.927, 20.672], [0.428, 8.738, 20.918], [7.436, 5.783, 21.041], [0.46, 4.512, 24.491], [9.21, 7.278, 22.725], [3.811, 0.715, 20.431], [7.463, 6.957, 24.545], [8.003, 0.097, 14.331], [7.46, 3.147, 23.017], [2.21, 7.276, 22.732], [10.125, 4.226, 18.574], [3.958, 8.395, 23.022], [3.941, 4.814, 16.436], [7.46, 9.765, 24.493], [0.458, 9.762, 24.488], [7.443, 3.488, 20.1], [2.21, 2.026, 22.73], [9.432, 1.417, 18.909], [3.974, 8.663, 20.942], [3.957, 6.955, 24.55], [5.694, 4.832, 20.362], [9.211, 2.029, 22.73], [2.034, 4.707, 16.487], [4.084, 3.385, 20.828], [2.219, 4.792, 20.433], [3.959, 3.146, 23.019], [4.019, 7.444, 19.225], [2.07, 3.191, 19.117], [2.255, 9.97, 20.492], [2.209, 5.806, 24.123], [5.709, 4.561, 22.536], [3.959, 1.706, 24.546], [3.961, 9.764, 24.495], [3.889, 2.282, 19.057], [7.458, 1.707, 24.543], [9.207, 9.806, 22.535], [2.543, 1.27, 14.828], [5.671, 10.151, 20.303], [9.21, 4.555, 22.534], [0.459, 1.704, 24.549], [0.739, 0.773, 20.353], [0.574, 7.393, 19.332], [5.718, 8.588, 15.086], [9.209, 5.808, 24.117], [5.458, 0.653, 15.168], [0.46, 8.392, 23.017], [2.212, 4.554, 22.538], [0.621, 2.249, 16.608], [0.478, 10.055, 16.095], [1.662, 0.936, 16.31], [9.065, 6.636, 19.232], [2.916, 8.916, 15.489], [4.31, 1.841, 14.348], [6.523, 5.476, 15.68], [6.954, 10.19, 15.579], [7.054, 10.028, 11.64], [7.421, 7.221, 19.825], [0.413, 5.133, 17.137], [7.536, 0.647, 20.353], [7.55, 3.364, 17.134], [0.37, 2.488, 19.325], [5.645, 1.301, 18.854], [0.293, 7.049, 17.231], [4.194, 6.917, 17.167], [2.796, 0.978, 17.713], [9.384, 5.202, 15.951], [8.057, 3.387, 14.207], [1.256, 8.254, 12.147], [4.192, 7.789, 15.545], [2.199, 6.166, 18.948], [3.873, 6.284, 14.684], [7.834, 4.379, 15.734], [7.956, 8.59, 16.173]]}, "structure_after_r2SCAN": {"cell_angstrom": [10.5, 10.5, 30.0], "elements": "O O O O Si O O Si O Si O Si O O O O O Si Si O O Si Si Si O Si O O O Si O O O Si Si O O O Si O Si O O Si O Si O O Si O O O O O Si O O O O O O Si O Si Si O O O Si O O Si O O Hf O O O O O Hf O Hf Hf O O O Hf Hf O Hf Hf O O Hf Hf O O O O O O O O O Hf O O Hf Hf O O O O O O O Hf O O O Hf Hf Hf O Hf Hf O O O Hf O O O Hf O O O Hf O Hf O Hf O O O Mo O O Ga O Mo O Ga Ga O O Ga O O O O O O O Mo O O Mo O", "tags": "11101010110011101010101001111111010100000111000000000001100111001111000111221212221211212222211111112212122121221211212111211122221221122111212211111111111111111111111111", "positions_angstrom": [[2.448, 5.93, 11.643], [7.826, 8.45, 9.746], [9.812, 2.622, 12.302], [5.884, 2.443, 5.722], [0.653, 1.987, 11.659], [0.564, 1.267, 5.637], [7.104, 2.123, 12.278], [8.22, 1.629, 8.522], [8.67, 6.063, 9.736], [3.659, 5.419, 10.682], [4.979, 0.571, 7.488], [3.121, 4.092, 7.905], [7.845, 0.604, 16.9], [0.702, 9.606, 9.919], [4.912, 3.349, 15.187], [8.508, 2.124, 5.483], [9.421, 9.273, 11.779], [9.2, 8.319, 6.1], [1.497, 8.393, 9.2], [8.0, 7.351, 5.494], [5.72, 0.994, 10.062], [5.835, 0.018, 8.741], [7.988, 8.741, 11.324], [1.862, 1.843, 9.0], [3.276, 1.653, 5.854], [4.374, 7.829, 9.269], [8.248, 1.687, 10.143], [3.109, 5.005, 9.225], [10.237, 6.027, 11.925], [1.094, 6.773, 11.438], [8.066, 4.576, 11.837], [0.901, 7.025, 9.841], [7.012, 6.582, 7.771], [8.699, 5.981, 11.368], [3.934, 6.487, 6.392], [3.019, 8.57, 9.713], [9.583, 1.3, 7.719], [5.411, 6.386, 5.698], [4.66, 1.943, 6.672], [0.157, 7.94, 5.45], [6.974, 6.236, 6.169], [0.864, 0.459, 12.199], [3.155, 1.911, 10.006], [8.318, 3.162, 12.571], [1.915, 0.639, 7.908], [9.534, 1.0, 6.116], [1.792, 3.168, 8.037], [2.84, 7.321, 5.533], [8.152, 7.243, 8.731], [7.395, 0.229, 8.334], [2.162, 9.77, 5.647], [4.149, 7.168, 7.834], [7.429, 4.682, 5.851], [3.195, 5.057, 6.617], [1.643, 8.293, 6.03], [4.356, 1.704, 12.454], [4.703, 6.661, 10.377], [9.048, 9.944, 5.849], [7.467, 2.858, 7.764], [7.841, 7.245, 11.987], [4.229, 4.053, 11.327], [6.999, 1.055, 11.065], [4.41, 3.12, 7.761], [1.981, 0.748, 6.263], [3.466, 2.6, 11.48], [0.592, 1.927, 10.025], [5.454, 9.004, 9.092], [1.953, 2.856, 12.085], [7.337, 3.072, 6.156], [9.196, 7.953, 7.703], [1.437, 8.235, 7.627], [0.47, 9.549, 11.536], [5.019, 4.014, 18.162], [2.585, 8.654, 18.84], [2.566, 0.53, 23.996], [0.813, 6.928, 24.42], [6.269, 6.398, 18.973], [2.569, 9.776, 22.412], [7.818, 8.69, 20.686], [6.067, 9.784, 22.408], [9.565, 0.531, 23.994], [6.066, 7.257, 22.609], [9.755, 10.23, 20.225], [6.066, 0.534, 23.993], [10.059, 9.104, 18.55], [0.639, 3.412, 20.821], [6.066, 2.007, 22.603], [9.59, 4.891, 20.296], [7.817, 8.37, 22.892], [7.817, 4.488, 24.365], [6.066, 5.783, 23.997], [0.818, 3.116, 22.894], [4.317, 4.487, 24.369], [0.866, 5.936, 20.669], [7.872, 1.92, 18.639], [10.186, 8.647, 16.664], [5.717, 8.942, 18.705], [4.327, 5.898, 20.544], [0.781, 8.706, 20.786], [7.781, 5.765, 20.924], [0.816, 4.486, 24.366], [9.567, 7.252, 22.6], [4.156, 0.69, 20.32], [7.819, 6.93, 24.419], [8.387, 0.296, 14.212], [7.817, 3.12, 22.892], [2.566, 7.249, 22.606], [10.497, 4.203, 18.465], [4.315, 8.368, 22.896], [4.35, 4.808, 16.304], [7.816, 9.738, 24.367], [0.815, 9.736, 24.363], [7.813, 3.451, 20.022], [2.566, 1.999, 22.605], [9.778, 1.377, 18.809], [4.331, 8.634, 20.814], [4.314, 6.929, 24.424], [6.051, 4.808, 20.245], [9.567, 2.002, 22.605], [2.434, 4.668, 16.349], [4.449, 3.36, 20.706], [2.568, 4.759, 20.307], [4.316, 3.12, 22.894], [4.371, 7.414, 19.102], [2.434, 3.148, 19.005], [2.613, 9.939, 20.367], [2.566, 5.78, 23.998], [6.066, 4.535, 22.41], [4.315, 1.679, 24.42], [4.317, 9.737, 24.369], [4.256, 2.256, 18.947], [7.815, 1.681, 24.418], [9.564, 9.78, 22.409], [2.886, 1.36, 14.772], [6.021, 10.117, 20.19], [9.567, 4.529, 22.408], [0.816, 1.677, 24.424], [1.103, 0.737, 20.212], [0.931, 7.35, 19.205], [6.14, 8.589, 15.0], [9.566, 5.782, 23.992], [5.811, 0.638, 14.989], [0.817, 8.365, 22.891], [2.568, 4.528, 22.413], [0.961, 2.248, 16.614], [0.931, 10.025, 16.006], [2.023, 0.964, 16.242], [9.418, 6.606, 19.122], [3.329, 8.862, 15.177], [4.659, 1.849, 14.226], [6.796, 5.52, 15.814], [7.353, 10.245, 15.418], [7.052, 10.024, 11.654], [7.764, 7.191, 19.689], [0.803, 5.06, 17.009], [7.896, 0.597, 20.25], [7.895, 3.355, 17.106], [0.726, 2.455, 19.194], [6.001, 1.264, 18.771], [0.657, 6.977, 17.099], [4.498, 6.945, 17.028], [3.181, 0.934, 17.615], [9.711, 5.122, 15.86], [8.144, 3.441, 14.179], [1.248, 8.246, 12.146], [4.609, 7.76, 15.378], [2.554, 6.118, 18.82], [4.345, 6.23, 14.536], [8.103, 4.403, 15.73], [8.446, 8.672, 15.898]]}, "run_times": ["melt and quench of 2 cells with the learned potential PET-MAD, 64 runs (170 atoms): 2,516 to 6,238 s each on 4 vCPUs (AMD EPYC, Intel Xeon).", "r²SCAN relaxation, 128 runs (170 atoms): 104 to 777 s each on 16 vCPUs (AMD EPYC, Intel Xeon).", "HSE06 single point, 4 runs (170 atoms): 717 to 987 s each on 16 vCPUs (AMD EPYC, Intel Xeon)."]}